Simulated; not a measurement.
{"material": "amorphous As₂₀Sb₂₀Se₆₀", "nominal_atomic_percent": {"As": 20.0, "Sb": 20.0, "Se": 60.0}, "how_its_cells_were_made": "A learned potential (a NEP) cooled 6 melts of about 100 atoms (starting temperature 1200 K) at 0.7 K/ps, under 0.3 GPa, and another, PET-MAD, annealed them. VASP, in r²SCAN+rVV10 without spin, then relaxed each glass's atoms and volume at 0 K. The melts were cooled under a load, which was chosen to bring six trial glasses near their measured densities. So fast a quench leaves more disorder than a real glass has, and the composition may really crystallise or unmix.", "cells": 6, "density": {"method": "The volume that VASP's r²SCAN+rVV10 gave after the learned potential's quench.", "known_error": "It was about 4% under the measured density in 32 chalcogenide glasses and films.", "g_per_cm3": 4.85}, "thermal_conductivity": {"method": "Calculated by the harmonic theory of Allen and Feldman, in r²SCAN+rVV10 without spin, by our plane-wave PAW DFT code. That relaxed each cell's atoms again at its volume, to 0.003 eV/Å, and found its force constants by perturbation theory, at 300 eV and Γ. They were interpolated to 4×4×4 wavevectors, with the long-ranged forces of the Born charges. Those forces are left out in cell 2, where the filled and empty levels at that k-point, which may be a defect's, lie within 0.5 eV, and the levels there are smeared by 0.05 eV. A mode's diffusivity sums its couplings to the others by the heat flux, and we gave that sum's delta function a Gaussian's standard deviation of 0.34 to 0.36 meV, which is four spacings of the lower half of the modes. The modes have Bose–Einstein statistics, and the structure is frozen at every temperature. Anharmonicity, the long free paths of sound waves, any electrons' heat and a film's interfaces are left out.", "known_error": "It usually reads low, and it failed its check on changes. For about 35 chalcogenide glasses and films at room temperature, it gave a median of about 0.75 of the measured value, and 0.6 to 1.15 for eight in ten. Most bulk selenides read about 0.7, as did Ge₂Sb₂Te₅, the best-measured film, while one laboratory's films and two Te-rich glasses mostly read high. It followed the changes among bulk Ge–Ga–Se glasses, but among like tellurides it did worse than assuming none. Other temperatures are unchecked, and many such glasses soften or crystallise below 600 K.", "numerical_tests": "In tests on about ten chalcogenide cells, another k-point moved the value at 300 K by up to 4%, and the recommended 500 eV by about 1% at most. Leaving out the Born charges' forces lowered it by 2 to 6%. VASP's force constants, with our own sum, gave 7% more in one cell. Twice the atoms moved GeSe₂'s by −1 ± 3%.", "cautions": ["Some of these results are doubtful; see the notes after them."], "at_300_k_w_per_m_k": 0.161, "its_standard_error_over_the_cells": 0.004, "by_cell_at_300_k_w_per_m_k": {"1": 0.159, "2": 0.159, "3": 0.16, "4": 0.146, "5": 0.179, "6": 0.16}, "thermal_diffusivity_at_300_k_mm2_per_s": 0.12, "by_temperature_w_per_m_k": {"100 K": 0.145, "150 K": 0.154, "200 K": 0.158, "250 K": 0.159, "300 K": 0.161, "400 K": 0.162, "500 K": 0.162, "600 K": 0.162}, "notes_on_the_results": {"cautions": ["In cells 2 and 5, some interpolated modes away from Γ are imaginary, and are left out."]}}, "minimum_thermal_conductivity": {"method": "Cahill and Pohl's formula, for comparison, with the speeds of sound from Voigt's averages of VASP's r²SCAN+rVV10 elastic constants. For those a learned potential proposed how the ions follow a strain.", "known_error": "It reads high. For about 35 chalcogenides, the value at 300 K was a median 1.3 times the measured one, and 1.1 to 2.1 for eight in ten. Such cells' Young's moduli average about 14% under the measured ones, so the speeds are probably a little low.", "longitudinal_and_transverse_speeds_km_per_s": [2.22, 1.17], "at_300_k_w_per_m_k": 0.26, "at_high_temperature_w_per_m_k": 0.27}, "thermodynamics": {"method": "Our harmonic sums over the same r²SCAN+rVV10 modes of our DFT code, at constant volume.", "known_error": "They weren't checked against measurements. They leave out anharmonicity, expansion, the glass transition and the configurational entropy.", "heat_capacity_j_per_g_k": {"100 K": 0.212, "150 K": 0.247, "200 K": 0.263, "250 K": 0.271, "300 K": 0.276, "400 K": 0.281, "500 K": 0.283, "600 K": 0.285}, "vibrational_entropy_at_300_k_j_per_k_and_mole_of_atoms": 43.4, "zero_point_energy_mev_per_atom": 23.8}, "vibrations": {"method": "Our sums over the same harmonic r²SCAN+rVV10 modes and Allen–Feldman diffusivities of our DFT code, with the cells pooled. A participation ratio is 1 where all atoms share a mode's energy equally.", "known_error": "They weren't checked against measurements. In four cells of various glasses, VASP's wavenumbers agreed within about 5 cm⁻¹ (root mean square). So small a cell describes the lowest band poorly, and overstates a localised mode's participation ratio.", "columns": ["per cent of the modes", "their mean diffusivity in mm²/s", "per cent of the conductivity at 300 K", "their mean participation ratio at Γ", "per cent of the infrared intensity at Γ, by the Born charges of cells 1, 3, 4, 5 and 6"], "by_wavenumber_per_cm": {"0 to 20": [2.7, 0.501, 11.9, 0.41, 0.3], "20 to 40": [9.5, 0.287, 23.7, 0.48, 2.2], "40 to 60": [11.6, 0.203, 20.4, 0.48, 3.4], "60 to 80": [11.8, 0.144, 14.6, 0.45, 4.6], "80 to 100": [11.0, 0.11, 10.3, 0.41, 6.9], "100 to 120": [8.3, 0.076, 5.4, 0.33, 6.7], "120 to 140": [4.7, 0.037, 1.5, 0.16, 4.8], "140 to 160": [3.2, 0.029, 0.8, 0.11, 8.2], "160 to 180": [4.5, 0.049, 1.8, 0.14, 18.2], "180 to 200": [7.0, 0.059, 3.3, 0.2, 17.2], "200 to 220": [8.2, 0.048, 3.1, 0.21, 11.4], "220 to 240": [7.4, 0.033, 2.0, 0.16, 7.7], "240 to 260": [6.7, 0.019, 1.0, 0.1, 5.9], "260 to 280": [3.0, 0.01, 0.2, 0.09, 1.8], "280 to 300": [0.4, 0.001, 0.0, 0.03, 0.7]}}, "dielectric_response": {"method": "Perturbation theory in r²SCAN+rVV10 by our DFT code, on one shifted k-point, with the ions' part from the harmonic modes at Γ. One soft mode can dominate that part in a cell, so these are medians over cells 1, 3, 4, 5 and 6.", "known_error": "These weren't checked against measurements, and defect levels in a quenched cell's gap can inflate them. In 99 chalcogenide cells the electronic constant was a median 6% above that of a method in VASP, and the static one 9%. In cells 3, 5 and 6, the program warned that the k-points may be too few for this response.", "electronic_dielectric_constant": 9.73, "static_dielectric_constant": 20.4, "mean_born_charges_e": {"As": 1.87, "Sb": 3.12, "Se": -1.69}}, "run_times": ["r²SCAN+rVV10 relaxation, perturbation theory with a field and Allen–Feldman sums in our DFT code, 5 runs (100 atoms): 1,026 to 1,279 s each on 16 vCPUs (AMD EPYC).", "r²SCAN+rVV10 relaxation, perturbation theory and Allen–Feldman sums in our DFT code (100 atoms): 949 s on 16 vCPUs (AMD EPYC)."]}